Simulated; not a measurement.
{"formula": "SmMgPt", "space_group": "P-62m", "property": "vacancy", "of": {"defect": "Sm vacancy", "ends_as": "Mg on Sm's site beside a vacancy of Mg", "charge": 0}, "method": {"name": "r²SCAN supercell, relaxed in a fixed cell", "program": "our DFT code", "known_error": "In 25 pure metals the vacancy's energy was 0.3 eV from the measured one on average and up to 1.1 eV off; no alloy or metallic compound was checked, and of magnetic compounds only two oxides, whose O vacancies were 0.3 and 0.9 eV too high."}, "notes": ["It is in a supercell of 54 atoms that repeats every 11.1 Å.", "The 4f electrons of Sm are held in the core, so their moments are left out, and their number can't change beside a vacancy.", "In the compound the chemical potential of Sm is at most its element's, and wherever it is lower, the vacancy costs less by as much.", "The values leave out spin–orbit coupling.", "The remaining notes are on the crystal's structure and ground state.", "Sm is calculated as trivalent, with its 4f electrons held in the core, so their moment and levels are left out. Its PAW file is pslibrary's, regenerated with an added f projector that was set by agreement with VASP.", "The ground state's values with spin–orbit coupling are our DFT code's without it, plus the changes that VASP finds in r²SCAN, since our DFT code can't add it with our PAW files that hold 4f electrons in the core."], "structure": {"cell": {"a": 7.466, "c": 4.092}, "sites": [["Sm", "3f", 0.4119, 0, 0], ["Mg", "3g", 0.7588, 0, 0.5], ["Pt", "1a", 0, 0, 0], ["Pt", "2d", "1/3", "2/3", 0.5]], "relaxed_in": "r²SCAN", "starting_structure": "a measured one from the Crystallography Open Database"}, "values": {"formation_energy_with_its_atom_put_in_its_element_eV": 2.33, "the_same_with_no_atom_moved_eV": 3.2, "element_as": "rhombohedral Sm (space group R-3m)", "change_of_net_moment_without_4f_moments_muB": 0.0}, "ground_state": {"method": "r²SCAN", "program": "our DFT code", "energy_above_hull_meV_per_atom": 0, "magnetic_order_without_4f_moments": "none"}, "notes_on_the_results": {"notes": ["Relaxing moves the nearest atoms: 5 Pt by 0.01 Å outwards on average; 6 Mg by 0.05 to 3.22 Å inwards. One Mg atom moves into the empty site and leaves its own, so the defect is an antisite beside a vacancy of Mg. The distances that shorten by 0.4 Å or more, to under 3.6 Å, are 1 Mg–Pt from 6.02 to 3.03 Å, 2 Mg–Pt from 5.01 to 3.08 Å, 2 Mg–Mg from 5.01 to 3.25 Å, 2 Mg–Mg from 6.47 to 3.28 Å and 1 Mg–Mg from 4.09 to 3.31 Å.", "A learned potential (PET-OMat) gave DFT its first guess, and found no other low minimum by pushing the atoms around this vacancy. The potential also relaxed nearby atoms of other elements into the empty site. Only its lowest result was a further starting structure for DFT, with one Mg moved in from 3.3 Å away. That led to the lowest form. A form with the site still empty could persist behind a barrier, which wasn't calculated. Such a search can miss a still lower form. Also relaxed: the same site from its first guess, 0.42 eV higher (its largest move is Mg's 0.29 Å)."]}, "run_times": {"this_property": ["The learned potential PET-OMat, relaxations of a supercell with a vacancy (53 atoms, 1 defect position): 19 s on 16 vCPUs (Intel Xeon).", "Our DFT code, r²SCAN relaxation in a fixed cell (53 atoms, 3×3×3 k-mesh, 4 steps): 97 s on 16 vCPUs (Intel Xeon).", "Our DFT code, r²SCAN single point, 5 runs: from 48 s (53 atoms, 3×3×3 k-mesh) to 5.8 min (53 atoms, 175 k-points) on 16 vCPUs (Intel Xeon), summing to 16 min.", "Our DFT code, r²SCAN single point (9 atoms, 162 k-points): 20 s on 4 vCPUs (Intel Xeon).", "Our DFT code, r²SCAN relaxation in a fixed cell, 2 runs (3×3×3 k-mesh, 4 steps): 60 s (53 atoms) and 79 s (54 atoms) on 16 vCPUs (Intel Xeon).", "Our DFT code, r²SCAN single point, 3 runs (53 atoms): from 4.2 min (3×3×3 k-mesh, spin-polarised) to 7.6 min (175 k-points) on 16 vCPUs (Intel Xeon), summing to 19 min.", "Together these used 10 vCPU-hours.", "Its runs, timed or not, include those on the perfect crystal, but not any shared ones behind its element's energy.", "Besides those, the learned potential PET-OMat, relaxations with an atom of another element moved into the empty site: 8 min on 16 vCPUs (AMD EPYC), for 64 vacancies at once."]}}